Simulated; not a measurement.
{"series": "A molecule breaks one of a surface atom's bonds (the etchant: H₂O; the surface: Ge(100)-(2×1), with one SH and one H on each dimer, and every SH on the same side of the row; the site: 2; the bond: to *Ge (a back bond); the atom's end groups: (SH); the atom's bonds to the solid: 3)", "what_changes": "the proton's relay", "about": "These values are gathered from the members' own records, and the series may have further members that aren't given here. A pair of members is compared in the methods that have both. The methods disagree on it if two put it in opposite orders, each by more than any stated margin, and it's otherwise too close to tell if one is within that margin. Signs are counted likewise. A percentage is null where the mean size is within the margin. Agreement between methods doesn't show that they're right.", "quantities": [{"quantity": "the barrier from the lowest earlier minimum on the surface to the saddle, in eV", "methods_and_checks": ["Plane-wave PAW DFT on slabs in the DFT code, with no zero-point terms. A learned potential proposed the structures, r²SCAN+rVV10 converged them, and any other method is a single point on those. Where 17 saddles from the same search were set against experiments, mostly for small molecules on silicon and metals, r²SCAN+rVV10's energy from the gas was off by 0.38 eV on average (70% of their mean size), and too low in 16. Against seven measured activation energies of eliminations from silanes, halodisilanes and germanes in the gas, r²SCAN+rVV10 with zero-point terms was off by 0.18 eV on average (8%), and missed our mark on the changes between like reactions (0.28 eV off, or about 100% of their mean size). On those molecules ωB97M-V (7%) and CCSD(T) (5%) met our marks. The highest step of one atom's removal didn't predict the measured activation energies of eight whole etches of Si and SiO₂, and missed our mark. Three of those, all by halogens or their atoms, had a stage for which no path to a stable product was found, and the other five were off by 0.8 eV on average (about 80%). RPBE has no dispersion term, so can put a state that dispersion binds, as it does a large adsorbed molecule, far too high. The methods' agreement is therefore also counted without it."], "members": [{"member": "H₂O", "r²SCAN+rVV10": 2.09, "HSE06-D3(BJ)": 2.27, "rev-vdW-DF2": 1.94, "RPBE": 2.23, "ωB97M-V": 2.41}, {"member": "none", "r²SCAN+rVV10": 1.76, "HSE06-D3(BJ)": 1.91, "rev-vdW-DF2": 1.66, "RPBE": 1.77, "ωB97M-V": 1.94}], "agreement": {"margin": 0.03, "all methods but RPBE": {"on_each_member's_sign": {"agree": 2, "disagree": 0}, "on_each_pair's_order": {"agree": 1, "disagree": 0}}, "all methods": {"on_each_member's_sign": {"agree": 2, "disagree": 0}, "on_each_pair's_order": {"agree": 1, "disagree": 0}}, "HSE06-D3(BJ) against r²SCAN+rVV10": {"on_each_member's_sign": {"agree": 2, "disagree": 0}, "on_each_pair's_order": {"agree": 1, "disagree": 0}, "mean_difference": 0.165, "mean_absolute_difference_as_percent_of_the_mean_size": 8.6, "mean_absolute_difference_in_changes_between_members_as_percent_of_their_mean_size": 9.1}, "rev-vdW-DF2 against r²SCAN+rVV10": {"on_each_member's_sign": {"agree": 2, "disagree": 0}, "on_each_pair's_order": {"agree": 1, "disagree": 0}, "mean_difference": -0.125, "mean_absolute_difference_as_percent_of_the_mean_size": 6.5, "mean_absolute_difference_in_changes_between_members_as_percent_of_their_mean_size": 15.2}, "ωB97M-V against r²SCAN+rVV10": {"on_each_member's_sign": {"agree": 2, "disagree": 0}, "on_each_pair's_order": {"agree": 1, "disagree": 0}, "mean_difference": 0.25, "mean_absolute_difference_as_percent_of_the_mean_size": 13.0, "mean_absolute_difference_in_changes_between_members_as_percent_of_their_mean_size": 42.4}, "RPBE against r²SCAN+rVV10": {"on_each_member's_sign": {"agree": 2, "disagree": 0}, "on_each_pair's_order": {"agree": 1, "disagree": 0}, "mean_difference": 0.075, "mean_absolute_difference_as_percent_of_the_mean_size": 3.9, "mean_absolute_difference_in_changes_between_members_as_percent_of_their_mean_size": 39.4}}}, {"quantity": "the largest rise on the whole way from the reactants to the products, any desorption included, in eV", "methods_and_checks": ["Plane-wave PAW DFT on slabs in the DFT code, with no zero-point terms. A learned potential proposed the structures, r²SCAN+rVV10 converged them, and any other method is a single point on those. Where 17 saddles from the same search were set against experiments, mostly for small molecules on silicon and metals, r²SCAN+rVV10's energy from the gas was off by 0.38 eV on average (70% of their mean size), and too low in 16. Against seven measured activation energies of eliminations from silanes, halodisilanes and germanes in the gas, r²SCAN+rVV10 with zero-point terms was off by 0.18 eV on average (8%), and missed our mark on the changes between like reactions (0.28 eV off, or about 100% of their mean size). On those molecules ωB97M-V (7%) and CCSD(T) (5%) met our marks. The highest step of one atom's removal didn't predict the measured activation energies of eight whole etches of Si and SiO₂, and missed our mark. Three of those, all by halogens or their atoms, had a stage for which no path to a stable product was found, and the other five were off by 0.8 eV on average (about 80%). RPBE has no dispersion term, so can put a state that dispersion binds, as it does a large adsorbed molecule, far too high. The methods' agreement is therefore also counted without it."], "members": [{"member": "H₂O", "r²SCAN+rVV10": 2.09, "HSE06-D3(BJ)": 2.27, "rev-vdW-DF2": 1.94, "RPBE": 2.23, "ωB97M-V": 2.41}, {"member": "none", "r²SCAN+rVV10": 1.76, "HSE06-D3(BJ)": 1.91, "rev-vdW-DF2": 1.66, "RPBE": 1.77, "ωB97M-V": 1.94}], "agreement": {"margin": 0.03, "all methods but RPBE": {"on_each_member's_sign": {"agree": 2, "disagree": 0}, "on_each_pair's_order": {"agree": 1, "disagree": 0}}, "all methods": {"on_each_member's_sign": {"agree": 2, "disagree": 0}, "on_each_pair's_order": {"agree": 1, "disagree": 0}}, "HSE06-D3(BJ) against r²SCAN+rVV10": {"on_each_member's_sign": {"agree": 2, "disagree": 0}, "on_each_pair's_order": {"agree": 1, "disagree": 0}, "mean_difference": 0.165, "mean_absolute_difference_as_percent_of_the_mean_size": 8.6, "mean_absolute_difference_in_changes_between_members_as_percent_of_their_mean_size": 9.1}, "rev-vdW-DF2 against r²SCAN+rVV10": {"on_each_member's_sign": {"agree": 2, "disagree": 0}, "on_each_pair's_order": {"agree": 1, "disagree": 0}, "mean_difference": -0.125, "mean_absolute_difference_as_percent_of_the_mean_size": 6.5, "mean_absolute_difference_in_changes_between_members_as_percent_of_their_mean_size": 15.2}, "ωB97M-V against r²SCAN+rVV10": {"on_each_member's_sign": {"agree": 2, "disagree": 0}, "on_each_pair's_order": {"agree": 1, "disagree": 0}, "mean_difference": 0.25, "mean_absolute_difference_as_percent_of_the_mean_size": 13.0, "mean_absolute_difference_in_changes_between_members_as_percent_of_their_mean_size": 42.4}, "RPBE against r²SCAN+rVV10": {"on_each_member's_sign": {"agree": 2, "disagree": 0}, "on_each_pair's_order": {"agree": 1, "disagree": 0}, "mean_difference": 0.075, "mean_absolute_difference_as_percent_of_the_mean_size": 3.9, "mean_absolute_difference_in_changes_between_members_as_percent_of_their_mean_size": 39.4}}}, {"quantity": "the saddle's energy from the gas, in eV", "methods_and_checks": ["Plane-wave PAW DFT on slabs in the DFT code, with no zero-point terms. A learned potential proposed the structures, r²SCAN+rVV10 converged them, and any other method is a single point on those. Where 17 saddles from the same search were set against experiments, mostly for small molecules on silicon and metals, r²SCAN+rVV10's energy from the gas was off by 0.38 eV on average (70% of their mean size), and too low in 16. Against seven measured activation energies of eliminations from silanes, halodisilanes and germanes in the gas, r²SCAN+rVV10 with zero-point terms was off by 0.18 eV on average (8%), and missed our mark on the changes between like reactions (0.28 eV off, or about 100% of their mean size). On those molecules ωB97M-V (7%) and CCSD(T) (5%) met our marks. The highest step of one atom's removal didn't predict the measured activation energies of eight whole etches of Si and SiO₂, and missed our mark. Three of those, all by halogens or their atoms, had a stage for which no path to a stable product was found, and the other five were off by 0.8 eV on average (about 80%). RPBE has no dispersion term, so can put a state that dispersion binds, as it does a large adsorbed molecule, far too high. The methods' agreement is therefore also counted without it."], "members": [{"member": "H₂O", "r²SCAN+rVV10": 1.07, "HSE06-D3(BJ)": 1.35, "rev-vdW-DF2": 1.05, "RPBE": 2.09, "ωB97M-V": 1.44}, {"member": "none", "r²SCAN+rVV10": 1.29, "HSE06-D3(BJ)": 1.49, "rev-vdW-DF2": 1.26, "RPBE": 1.79, "ωB97M-V": 1.5}], "agreement": {"margin": 0.03, "all methods but RPBE": {"on_each_member's_sign": {"agree": 2, "disagree": 0}, "on_each_pair's_order": {"agree": 1, "disagree": 0}}, "all methods": {"on_each_member's_sign": {"agree": 2, "disagree": 0}, "on_each_pair's_order": {"agree": 0, "disagree": 1}}, "HSE06-D3(BJ) against r²SCAN+rVV10": {"on_each_member's_sign": {"agree": 2, "disagree": 0}, "on_each_pair's_order": {"agree": 1, "disagree": 0}, "mean_difference": 0.24, "mean_absolute_difference_as_percent_of_the_mean_size": 20.3, "mean_absolute_difference_in_changes_between_members_as_percent_of_their_mean_size": 36.4}, "rev-vdW-DF2 against r²SCAN+rVV10": {"on_each_member's_sign": {"agree": 2, "disagree": 0}, "on_each_pair's_order": {"agree": 1, "disagree": 0}, "mean_difference": -0.025, "mean_absolute_difference_as_percent_of_the_mean_size": 2.1, "mean_absolute_difference_in_changes_between_members_as_percent_of_their_mean_size": 4.5}, "ωB97M-V against r²SCAN+rVV10": {"on_each_member's_sign": {"agree": 2, "disagree": 0}, "on_each_pair's_order": {"agree": 1, "disagree": 0}, "mean_difference": 0.29, "mean_absolute_difference_as_percent_of_the_mean_size": 24.6, "mean_absolute_difference_in_changes_between_members_as_percent_of_their_mean_size": 72.7}, "RPBE against r²SCAN+rVV10": {"on_each_member's_sign": {"agree": 2, "disagree": 0}, "on_each_pair's_order": {"agree": 0, "disagree": 1}, "mean_difference": 0.76, "mean_absolute_difference_as_percent_of_the_mean_size": 64.4, "mean_absolute_difference_in_changes_between_members_as_percent_of_their_mean_size": 236.4}}}, {"quantity": "the adsorption energy, in eV", "methods_and_checks": ["Plane-wave PAW DFT on slabs in the DFT code, with no zero-point terms. A learned potential proposed the structures, r²SCAN+rVV10 converged them, and any other method is a single point on those. Where 17 saddles from the same search were set against experiments, mostly for small molecules on silicon and metals, r²SCAN+rVV10's energy from the gas was off by 0.38 eV on average (70% of their mean size), and too low in 16. Against seven measured activation energies of eliminations from silanes, halodisilanes and germanes in the gas, r²SCAN+rVV10 with zero-point terms was off by 0.18 eV on average (8%), and missed our mark on the changes between like reactions (0.28 eV off, or about 100% of their mean size). On those molecules ωB97M-V (7%) and CCSD(T) (5%) met our marks. The highest step of one atom's removal didn't predict the measured activation energies of eight whole etches of Si and SiO₂, and missed our mark. Three of those, all by halogens or their atoms, had a stage for which no path to a stable product was found, and the other five were off by 0.8 eV on average (about 80%). RPBE has no dispersion term, so can put a state that dispersion binds, as it does a large adsorbed molecule, far too high. The methods' agreement is therefore also counted without it."], "members": [{"member": "H₂O", "r²SCAN+rVV10": -1.02, "HSE06-D3(BJ)": -0.92, "rev-vdW-DF2": -0.89, "RPBE": -0.14, "ωB97M-V": -0.97}, {"member": "none", "r²SCAN+rVV10": -0.47, "HSE06-D3(BJ)": -0.42, "rev-vdW-DF2": -0.4, "RPBE": 0.02, "ωB97M-V": -0.43}], "agreement": {"margin": 0.03, "all methods but RPBE": {"on_each_member's_sign": {"agree": 2, "disagree": 0}, "on_each_pair's_order": {"agree": 1, "disagree": 0}}, "all methods": {"on_each_member's_sign": {"agree": 1, "disagree": 0, "too_close_to_tell": 1}, "on_each_pair's_order": {"agree": 1, "disagree": 0}}, "HSE06-D3(BJ) against r²SCAN+rVV10": {"on_each_member's_sign": {"agree": 2, "disagree": 0}, "on_each_pair's_order": {"agree": 1, "disagree": 0}, "mean_difference": 0.075, "mean_absolute_difference_as_percent_of_the_mean_size": 10.1, "mean_absolute_difference_in_changes_between_members_as_percent_of_their_mean_size": 9.1}, "rev-vdW-DF2 against r²SCAN+rVV10": {"on_each_member's_sign": {"agree": 2, "disagree": 0}, "on_each_pair's_order": {"agree": 1, "disagree": 0}, "mean_difference": 0.1, "mean_absolute_difference_as_percent_of_the_mean_size": 13.4, "mean_absolute_difference_in_changes_between_members_as_percent_of_their_mean_size": 10.9}, "ωB97M-V against r²SCAN+rVV10": {"on_each_member's_sign": {"agree": 2, "disagree": 0}, "on_each_pair's_order": {"agree": 1, "disagree": 0}, "mean_difference": 0.045, "mean_absolute_difference_as_percent_of_the_mean_size": 6.0, "mean_absolute_difference_in_changes_between_members_as_percent_of_their_mean_size": 1.8}, "RPBE against r²SCAN+rVV10": {"on_each_member's_sign": {"agree": 1, "disagree": 0, "too_close_to_tell": 1}, "on_each_pair's_order": {"agree": 1, "disagree": 0}, "mean_difference": 0.685, "mean_absolute_difference_as_percent_of_the_mean_size": 91.9, "mean_absolute_difference_in_changes_between_members_as_percent_of_their_mean_size": 70.9}}}, {"quantity": "the reaction energy, in eV", "methods_and_checks": ["Plane-wave PAW DFT on slabs in the DFT code, with no zero-point terms. A learned potential proposed the structures, r²SCAN+rVV10 converged them, and any other method is a single point on those. Where 17 saddles from the same search were set against experiments, mostly for small molecules on silicon and metals, r²SCAN+rVV10's energy from the gas was off by 0.38 eV on average (70% of their mean size), and too low in 16. Against seven measured activation energies of eliminations from silanes, halodisilanes and germanes in the gas, r²SCAN+rVV10 with zero-point terms was off by 0.18 eV on average (8%), and missed our mark on the changes between like reactions (0.28 eV off, or about 100% of their mean size). On those molecules ωB97M-V (7%) and CCSD(T) (5%) met our marks. The highest step of one atom's removal didn't predict the measured activation energies of eight whole etches of Si and SiO₂, and missed our mark. Three of those, all by halogens or their atoms, had a stage for which no path to a stable product was found, and the other five were off by 0.8 eV on average (about 80%). RPBE has no dispersion term, so can put a state that dispersion binds, as it does a large adsorbed molecule, far too high. The methods' agreement is therefore also counted without it. A relay comes back unchanged, so it can't change this energy. Any differences here only show which forms of the surface and the product each case's search found."], "members": [{"member": "H₂O", "note": "It's to the lowest product found. The path's own is +0.68 eV in r²SCAN+rVV10.", "r²SCAN+rVV10": 0.49, "HSE06-D3(BJ)": 0.67, "rev-vdW-DF2": 0.56, "RPBE": 1.08, "ωB97M-V": 0.52}, {"member": "none", "note": "It's to the lowest product found, which is at another bond or site than the path. The path's own is +0.77 eV in r²SCAN+rVV10. ", "r²SCAN+rVV10": 0.49, "HSE06-D3(BJ)": 0.67, "rev-vdW-DF2": 0.56, "RPBE": 1.09, "ωB97M-V": 0.52}], "agreement": {"margin": 0.03, "all methods but RPBE": {"on_each_member's_sign": {"agree": 2, "disagree": 0}, "on_each_pair's_order": {"agree": 0, "disagree": 0, "too_close_to_tell": 1}}, "all methods": {"on_each_member's_sign": {"agree": 2, "disagree": 0}, "on_each_pair's_order": {"agree": 0, "disagree": 0, "too_close_to_tell": 1}}, "HSE06-D3(BJ) against r²SCAN+rVV10": {"on_each_member's_sign": {"agree": 2, "disagree": 0}, "on_each_pair's_order": {"agree": 0, "disagree": 0, "too_close_to_tell": 1}, "mean_difference": 0.18, "mean_absolute_difference_as_percent_of_the_mean_size": 36.7, "mean_absolute_difference_in_changes_between_members_as_percent_of_their_mean_size": null}, "rev-vdW-DF2 against r²SCAN+rVV10": {"on_each_member's_sign": {"agree": 2, "disagree": 0}, "on_each_pair's_order": {"agree": 0, "disagree": 0, "too_close_to_tell": 1}, "mean_difference": 0.07, "mean_absolute_difference_as_percent_of_the_mean_size": 14.3, "mean_absolute_difference_in_changes_between_members_as_percent_of_their_mean_size": null}, "ωB97M-V against r²SCAN+rVV10": {"on_each_member's_sign": {"agree": 2, "disagree": 0}, "on_each_pair's_order": {"agree": 0, "disagree": 0, "too_close_to_tell": 1}, "mean_difference": 0.03, "mean_absolute_difference_as_percent_of_the_mean_size": 6.1, "mean_absolute_difference_in_changes_between_members_as_percent_of_their_mean_size": null}, "RPBE against r²SCAN+rVV10": {"on_each_member's_sign": {"agree": 2, "disagree": 0}, "on_each_pair's_order": {"agree": 0, "disagree": 0, "too_close_to_tell": 1}, "mean_difference": 0.595, "mean_absolute_difference_as_percent_of_the_mean_size": 121.4, "mean_absolute_difference_in_changes_between_members_as_percent_of_their_mean_size": null}}}]}